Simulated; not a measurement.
{"formula": "NiB4O7", "space_group": "Cmcm", "property": "effective masses", "method": {"name": "r²SCAN+U without spin–orbit coupling or phonons, as the bare bands' conductivity masses, averaged over each edge's carriers at 300 K", "program": "The DFT code and BoltzTraP2 26.3.1", "known_error": "We have no test on magnets or on bands as narrow as its electrons', whose masses depend strongly on the functional and the U, and whose real carriers often hop as small polarons."}, "notes": ["A carrier's mass is the harmonic mean over directions.", "The distance to the next band is the least at one k-point, among the states within 0.1 eV of the edge.", "The masses are averaged over magnetic domains.", "The moments are held in their order, which a real crystal may have lost at 300 K. Another order, even of nearly the same energy, can halve or double a heavy mass.", "Values are capped at 50 mₑ. A heavier mass is only rough, and the interpolation's noise can make it far too light.", "These masses can depend strongly on the U, and with the same U two codes differed by a quarter in one of our tests. Real carriers in such a crystal may hop as small polarons, which are left out.", "The remaining notes are on the crystal's structure and ground state.", "In our tests on oxides of divalent Mn or Ni, the gap in r²SCAN with a U was mostly too narrow, by up to 1.8 eV.", "r²SCAN+U can choose the wrong magnetic order, or give one to a crystal that really has none."], "caution": "The crystal's structure or ground state is in some doubt; see the notes after the results.", "structure": {"cell": {"a": 10.855, "b": 6.361, "c": 5.181}, "sites": [["Ni", "4c", 0, 0.243, 0.25], ["B", "8e", 0.2017, 0, 0], ["B", "8g", 0.1159, 0.6846, 0.25], ["O", "4c", 0, 0.5675, 0.25], ["O", "8g", 0.2221, 0.5227, 0.25], ["O", "16h", 0.1266, 0.1859, 0.5229]], "relaxed_in": "r²SCAN+U (U = 2.4 eV on Ni)", "starting_structure": "a calculated one from the Materials Project"}, "values": {"electron_mass_mₑ": "over 50", "electron_masses_by_direction_mₑ": {"along a": "over 50", "along c": "over 50", "along b": "over 50"}, "electron_density_of_states_mass_mₑ": 28, "effective_density_of_conduction_states_at_300_K_per_cm3": 3.8e+21, "distance_to_the_next_conduction_band_of_its_spin_eV": 0.0, "hole_mass_mₑ": 2.1, "hole_masses_by_direction_mₑ": {"along b": 1.8, "along c": 2.0, "along a": 2.9}, "hole_density_of_states_mass_mₑ": 3.2, "effective_density_of_valence_states_at_300_K_per_cm3": 1.4e+20, "distance_to_the_next_valence_band_of_its_spin_eV": 0.05}, "ground_state": {"method": "r²SCAN+U", "program": "dft", "energy_above_hull_meV_per_atom": 5, "magnetic_order": "antiferromagnetic"}, "notes_on_the_results": {"notes": ["Electrons: 100 mₑ along a, 180 along c and 240 along b, with a harmonic mean of 150. Their density-of-states mass, with all bands and valleys, is 28.5 mₑ. At the edge's own wavevector, the next band of its spin lies 0.05 eV higher. Among the states within 0.1 eV of the edge, that vertical distance falls to zero.", "The magnetic cell is twice as large as the crystal's primitive cell. That folds the bands, so the next band can be the same one, brought from another wavevector.", "The remaining notes are on the crystal's structure and ground state.", "The crystal lies 5 meV per atom above another structure of this formula, one from OQMD in space group P6_522."]}, "run_times": {"this_property": ["r²SCAN+U single point with band energies, 6 runs (48 atoms, 144 k-points, spin-polarised): from 65 s (bands at 2 k-points) to 4.6 min (bands at 320 k-points) on 16 vCPUs, summing to 20 min.", "BoltzTraP2, band interpolation and Boltzmann transport (48 atoms, 16 bands, 440 irreducible k-points): 9 s on 4 vCPUs (AMD EPYC).", "Together these used 5.2 vCPU-hours."]}}